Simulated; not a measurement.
{"formula": "CsRbGeO2S", "space_group": "C2/m", "property": "refractive index and optical absorption", "method": {"name": "r²SCAN by independent particles, moved to HSE06's gap, without excitons, local fields, phonons or spin–orbit coupling", "program": "dft", "known_error": "In our tests on 54 crystals with direct gaps over 1.2 eV, it missed the refractive index measured below the gap by 3% on average, while Abbe numbers were about a quarter too high, and absorption near the edge was often only half the measured."}, "notes": ["The remaining notes are on the crystal's structure and ground state.", "The gap in r²SCAN is typically 20 to 30% too narrow, by our tests."], "structure": {"cell": {"a": 12.363, "b": 6.571, "c": 9.297, "beta": 128.01}, "sites": [["Cs", "4i", 0.2475, 0, 0.8606], ["Rb", "4i", 0.4432, 0, 0.6326], ["Ge", "4i", 0.116, 0, 0.1723], ["O", "4g", 0, 0.1946, 0], ["O", "4i", 0.2743, 0, 0.2208], ["S", "4i", 0.1065, 0, 0.3963]], "relaxed_in": "r²SCAN", "starting_structure": "a calculated one from the Open Quantum Materials Database"}, "values": {"refractive_index_at_long_wavelengths": 1.77, "electronic_permittivity": 3.12, "refractive_index_at_589_nm": 1.8, "refractive_index_at_589_nm_by_polarisation": {"along b": 1.72, "nearly perpendicular to the bc plane": 1.79, "at 5° from c": 1.89}, "birefringence_at_long_wavelengths": 0.147, "birefringence_at_589_nm": 0.166, "abbe_number": 31, "onset_of_direct_absorption_at_1_per_μm_eV": 4.46, "onset_above_band_gap_eV": 0.36, "onset_of_direct_absorption_at_10_per_μm_eV": 5.49, "direct_absorption_at_589_nm_per_μm": 0, "efficiency_of_an_ideal_solar_cell_0.5_μm_thick_by_direct_absorption_percent": 0.0}, "ground_state": {"method": "r²SCAN", "program": "dft", "energy_above_hull_meV_per_atom": 23, "magnetic_order": "none"}, "notes_on_the_results": {"notes": ["Every transition is moved up by 0.70 eV, which makes the least direct gap 4.30 eV, as in HSE06. The band gap in HSE06 is 4.10 eV, and without phonons nothing is absorbed between the two.", "The transition across r²SCAN's least direct gap, at Γ, is weak: its Kane energy 2|p|²/m is 0.86 eV, as a mean over polarisations. The first transition at that point whose mean Kane energy is 1 eV or more lies 0.66 eV higher.", "Some polarisation reaches 1 per μm at 4.32 eV, and at 4.96 eV all of them do, a spread of 0.63 eV. The first polarisation lies nearly perpendicular to the bc plane and the last along c, 88° apart.", "Up to 11 eV, the mean ε₂, smoothed by 0.1 eV, has peaks of 3.4 at 6.3 eV, 2.7 at 7.3 eV and 3.3 at 8.8 eV.", "The onsets share the error of HSE06's gap. In our tests on crystals other than halides to which it gave 4 to 6 eV, HSE06 missed 14 measured band gaps by 0.4 eV on average, nearly always too narrow, and 28 edges of absorption by as much, either way."]}, "run_times": {"this_property": ["HSE06 single point with band energies (12 atoms, 18 k-points, bands at 5 k-points): 15 s on 16 vCPUs (Intel Xeon).", "r²SCAN single point with independent-particle optics (12 atoms, 60 k-points, 105 bands, k·p interpolation between the k-points): 38 s on 4 vCPUs (Intel Xeon).", "r²SCAN single point with independent-particle optics (12 atoms, 60 k-points, 1 k-point for the optics, 28 empty bands): 18 s on 4 vCPUs (Intel Xeon).", "Together these used 7.7 vCPU-minutes."]}}